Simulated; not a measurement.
{"defect": "a vacancy of Si", "passivant": "4 H", "place": "3.5 Å into the Si₀.₇₅Ge₀.₂₅ from interface 1, strained Si₀.₇₅Ge₀.₂₅(001) under SiO₂", "stack": "SiO₂ on strained Si₀.₇₅Ge₀.₂₅(001)", "series": ["H at one Si vacancy (at Si88, a vacancy of Si) in a stack of SiO₂ on strained Si₀.₇₅Ge₀.₂₅(001), by the number of passivating atoms"], "model": "The clean cell has 208 atoms and is 10.9 × 10.9 Å in the plane. It repeats 18 Å of Si₀.₇₅Ge₀.₂₅ and 12 Å of amorphous SiO₂, with no vacuum. In the plane the Si₀.₇₅Ge₀.₂₅ has r²SCAN's lattice constant of Si (a = 5.444 Å). The alloy is ordered, but its atoms that bond to the film's anions are all Si, and so are those that bear H. Its band edges are those of a 16-atom cell of another order, which in r²SCAN lay within 0.06 eV (about 10% of the gap) of the mean of six random 64-atom ones. The film is one small, fully bonded network of about 2.2 g/cm³, which stands in for the glass. The channel's atoms with one, two and three bonds to O number 2, 5 and 2 at interface 1, and 2, 5 and 0 at interface 2. The cell has the bonds of a model of SiO₂ on Si(001). That is one of 48 networks that were annealed by switching bonds under a model of springs, with six H atoms on chosen sorts of site. The learned potential PET-MAD relaxed the lowest, and r²SCAN chose among eight for a low energy, a clean gap, a small field in the channel and a usual density. The cell was aged until 47 anneals and pushes with PET-MAD proposed nothing that r²SCAN put 0.01 eV lower. r²SCAN then relaxed its atoms and its period. A real interface has many local structures, and this is only one. The disorder of so small a cell leaves a built-in field of about 0.5 V/nm in the film, in HSE06, which shifts its levels with depth. The alloy's order has two planes of pure Si and two of half Ge in turn, which a trend with depth will follow. The three planes beside interface 2 have no Ge.", "method": "Plane-wave PAW DFT in our DFT code, with waves that fade out about a cutoff of 510 eV and end at 561, the one k-point (¼, ¼, ¼) and 0.01 eV of Gaussian smearing. The meta-GGA r²SCAN and the screened hybrid HSE06 each relaxed all the atoms, at a fixed lattice. The learned potential PET-MAD, which knows no charge, relaxed 72 starts of the bare defect and 56 with the passivant, and proposed their forms. Rough neutral single points, and then the relaxed states' orbitals, suggested which charges could be stable with the Fermi level between about -0.2 and 1.2 eV on HSE06's scale below. No charge past ±4 was tried, nor past ±2 in a cell that differs from the clean one only by an O atom or an added H. r²SCAN relaxed the likeliest forms, and any that were built by rule, with the charge +4, +3, +2, +1, 0, −1, −2, −3 or −4 when bare and +2, +1, 0, −1 or −2 with the passivant. In each charge that the bare defect or the passivated one held, it also relaxed any new form among the lowest two that another learned potential found from those forms and 32 or more distortions. For the bare and the passivated defect that search had two rounds, whose starts and forms are counted together, repeats included. The second had more and other distortions, and handed up to twice as many forms to r²SCAN. In the end each charge's Gaussian was moved across the layers from the defect's centre, by its fitted dipole over that charge and by 4 Å at most. The dipole was fitted again there, and that correction is the one used unless it gave a lower energy. The forms were then ranked again. HSE06 relaxed the lowest of them, and further starts. Each charge's lowest state was then solved again with a free spin and a search for lower electronic states. A charge counts only if it stays at the defect, and its periodic images are removed by this study's own solution of Komsa and Pasquarello's model for layered dielectrics. The single points are only of the charges that HSE06 holds. So small a cell can't show a shallow level. A layer's band edges are calculated apart, in the same functional on a k-mesh, and lined up by the potential at its inner atoms. They are the bulk material's, and lack a thin layer's confinement, though a monolayer's are those of the lone sheet. A crystal's have r²SCAN's shift from spin–orbit coupling, which nothing else has, and a glass's lie in the tails of its bands. No energy has vibrations or temperature.", "known_errors": "Against 10 measured activation energies of H₂'s reaction with dangling bonds and of the H's loss, with zero-point terms, HSE06 was 0.35 eV off on average (16% of their size). That missed our marks, but beat predicting no change between like cases. The others' mean misses were: HISS 0.36 eV (17%), r²SCAN 0.39 eV (18%). At the Si and Ge of a channel, its barriers counted from H₂ in the gas were on average 0.33 eV too low (21%), and its energies to free an H atom 0.48 eV too high (18%). Some of the measured barriers count from H₂ dissolved in the oxide, which could move that first error by 0.1 eV (6%) either way. Those are all in Si, SiGe, SiC or SiO₂, and no other material's, passivant's or step's energy was checked. r²SCAN's anharmonic X–H stretches were on average 2.6% from 12 measured ones, some of them on free surfaces. That failed our check, as it did no better between like cases than predicting no change. Against 10 measured levels of dangling bonds at Si and SiC under SiO₂, HSE06 was 0.58 eV off on average (28% of the gap). That failed our check, as it did no better between like cases than predicting no change. On Si its +1/0 levels were on average 0.31 eV too low (28%), and its 0/−1 levels 0.13 eV too high (12%). On SiC those of a C adatom over a second-layer C, which may not be the measured centre, were 2.01 eV too high (62%). Against 46 measured levels of main-group defects in bulk crystals, placed in the middle of such stacks' channels, HSE06 gave a value for 43, and was 0.13 eV off on average (7% of the gap). That missed our marks, but beat predicting no change between like cases. Against 24 measured levels of transition metals placed likewise, HSE06 was 0.18 eV off on average (13% of the gap). That passed our check. Against 9 measured levels in insulators, which are less surely assigned, HSE06 gave a value for 7, and was 0.54 eV off on average (8% of the insulator's calculated gap), mostly too low. That missed our marks, but beat predicting no change between like cases. Against 36 measured valence offsets at insulators, HSE06 was 0.73 eV off on average (36% of their size), mostly too low. That missed our marks, but beat predicting no change between like cases. HSE06's isotropic hyperfine couplings were a median of 22% from 9 measured ones. That missed our marks, but beat predicting no change between like cases. A 4×4 k-mesh moved r²SCAN's formation energies of seven defects by up to 0.03 eV (about 1%) in a stack on Si that is 12 Å wide, and a Si vacancy's by 0.18 eV (about 5%) in one of 11 Å. The search for forms had one round unless the method says two, and it can miss a lower one, above all in a glass. After one round, a harder search put some charge over 0.1 eV lower in r²SCAN in 18 of 70 random defects, by 0.55 eV on average (19% of those formation energies) and up to 1.3. After two, a third round did so in 8 of 50 others, by 0.47 eV on average (23% of those formation energies) and up to 1.0. A state with fewer than two unpaired electrons had our DFT code's light search for lower electronic states, and its standard one lowered none of 180 such states. In 139 defects, VASP's r²SCAN levels on the same structures differed by 0.02 eV on average (0.8% of the first layer's HSE06 gap). In 73 cases drawn at random, a wider search from another seed found a passivated form over 0.1 eV lower in r²SCAN for 21, by up to 3.44 eV (74% of its binding energy). In 69 cases, VASP's r²SCAN binding energy on the same structures differed by 0.03 eV on average (0.5%).", "notes": ["The lone interstitial: In HSE06's charge +1 it brings the new bonds Si55–H209 and Ge61–H209. In HSE06's charge −1 it brings the new bond Si64–H209.", "Where a charge has rebonded, that goes into its binding and reaction energies too.", "Bare: In HSE06's charge +2 every held start rebonded, so that the defect left the site at which it was made, or spread into the glass. A level to a charge that stayed includes that rearrangement, which needn't be undone when the carrier returns.", "Bare: In r²SCAN charge +1 lies 0.78 eV lower, by its relaxation alone, once the defect has moved to a site nearby, which isn't counted here.", "Bare: In r²SCAN charge 0 lies 0.47 eV lower, by its relaxation alone, once the defect has moved to a site nearby, which isn't counted here.", "Bare: In r²SCAN charge −1 lies 0.62 eV lower, by its relaxation alone, once the defect has moved to a site nearby, which isn't counted here.", "Bare: In r²SCAN charge −2 lies 0.64 eV lower, by its relaxation alone, once the defect has moved to a site nearby, which isn't counted here.", "Bare: In HSE06 these atoms have left their sites in the clean stack, by up to 1.6 Å: in charge 0 and −1, Si96. The energies and levels of such a charge include that rearrangement.", "Bare: In charge 0 and −1 the atoms ended in different forms in HSE06 and r²SCAN, so part of their difference is one of structure.", "Bare: At a level outside the gap of Si₀.₇₅Ge₀.₂₅, one of the two charges would in time give its carrier to those bands. It stays at the defect here, since this thin cell's gap is wider or its own atoms hold it.", "With the passivant: Other charges were tried only in r²SCAN, which gave none that HSE06 took up. This cell can't show a shallow level.", "Bare: In a separate study of the same states, a cell of twice the area moved HSE06's level 0/−1 by +0.18 eV (20% of the gap) and −1/−2 by -0.25 eV (28% of the gap). So the levels aren't converged to better than that."], "conventions": "Edges, levels and orbitals count from each functional's own valence edge of Si₀.₇₅Ge₀.₂₅, where that layer comes nearest to the bare defect, though a lone interstitial inside that layer counts from the edge at its own place. A built-in field makes that edge vary with depth, which moves any energy that changes the charge. A binding energy is what it takes to remove the passivant, and a reaction energy is negative where passivation gives energy off. An energy at an edge or at mid-gap has the Fermi level there in Si₀.₇₅Ge₀.₂₅, and each defect in its lowest held charge. Atoms keep their numbers in the clean stack, added ones follow those, and z runs across the layers. Each near atom is at its periodic image nearest the defect, so a bond may cross the cell's edge. An IAO charge is an atom's charge in our DFT code's intrinsic atomic orbitals.", "band_edges_eV": {"HSE06": {"Si₀.₇₅Ge₀.₂₅": {"valence": 0.0, "conduction": 0.91}, "amorphous SiO₂": {"valence": -3.73, "conduction": 3.74}}, "HISS": {"Si₀.₇₅Ge₀.₂₅": {"valence": 0.0, "conduction": 1.17}, "amorphous SiO₂": {"valence": -4.26, "conduction": 4.29}}, "TASK": {"Si₀.₇₅Ge₀.₂₅": {"valence": 0.0, "conduction": 0.84}, "amorphous SiO₂": {"valence": -3.55, "conduction": 4.94}}, "r²SCAN": {"Si₀.₇₅Ge₀.₂₅": {"valence": 0.0, "conduction": 0.57}, "amorphous SiO₂": {"valence": -3.13, "conduction": 3.23}}, "G₀W₀ from HSE06, in the bulk crystal, on HSE06's scale, with no like correction to the defect's levels": {"known_error": "G₀W₀'s edges aren't shown to be better than the hybrids'. It has no vertex terms or vibrations, its gap of Si is 1.41 eV, or 26% over the 1.12 measured at room temperature, and a start from r²SCAN made seven crystals' gaps 6 to 15% narrower.", "Si₀.₇₅Ge₀.₂₅": {"valence": -0.55, "conduction": 0.63}}}, "binding_energy_eV": {"against 4 free H atoms": {"with both in charge 0": {"HSE06": 11.93, "HISS": 12.55, "r²SCAN": 12.06}, "at the valence edge": {"HSE06": 11.93, "HISS": 12.55, "r²SCAN": 12.06}, "at mid-gap": {"HSE06": 11.91, "HISS": 12.55, "r²SCAN": 12.02}, "at the conduction edge": {"HSE06": 11.29, "HISS": 11.99, "r²SCAN": 11.72}}, "against 4 separate atoms of interstitial H, as found at one place 8.3 Å into the Si₀.₇₅Ge₀.₂₅": {"at the valence edge, where HSE06 gives that the charge +1": {"HSE06": 7.29, "r²SCAN": 7.87}, "at mid-gap, where HSE06 gives that the charge −1": {"HSE06": 9.08, "r²SCAN": 8.66}, "at the conduction edge, where HSE06 gives that the charge −1": {"HSE06": 6.64, "r²SCAN": 7.23}}}, "reaction_energy_at_mid-gap_eV": {"exchanging atoms with H₂ molecules": {"HSE06": -2.85, "HISS": -3.5, "r²SCAN": -2.68}}, "effect on the gap of Si₀.₇₅Ge₀.₂₅": {"bare, it has a deep level in the gap; with the passivant, it is neutral across the gap": ["HSE06", "HISS", "r²SCAN"]}, "lowest_held_charges_as_the_Fermi_level_rises_through_that_gap": {"bare": {"HSE06": ["0", "−1", "−2"], "HISS": ["0", "−1", "−2"], "TASK": ["0", "−1", "−2"], "r²SCAN": ["0", "−1", "−2"]}, "passivated": {"HSE06": ["0"], "HISS": ["0"], "r²SCAN": ["0"]}}, "charge_transition_levels_eV": {"bare": {"+2/+1, which are never the lowest together in HSE06": {"HSE06": -0.15, "HISS": -0.06, "TASK": -0.25, "r²SCAN": -0.21}, "+2/0": {"HSE06": -0.26, "HISS": -0.14, "r²SCAN": -0.34}, "+1/0, which are never the lowest together in HSE06": {"HSE06": -0.38, "HISS": -0.22, "TASK": -0.53, "r²SCAN": -0.47}}, "passivated": "No deep level was found."}, "agreement_of_the_functionals": {"spread_of_the_binding_energy_at_mid-gap": "0.64 eV, or 5% of HSE06's binding energy", "all_give_the_reaction_with_the_elements_one_sign": true, "all_give_one_effect_on_the_gap": true}, "bare_at_mid-gap_in_HSE06": [{"charge": "−1", "net_spin_moment_mu_B": 1, "atoms": [{"atom": "Si80", "bonds_angstrom": {"Si70": 2.356, "Ge71": 2.405, "Si85": 2.427}, "bond_angles_degrees": [100.2, 102.0, 103.1], "iao_charge": -0.1, "iao_charge_in_the_clean_stack": 0.03}, {"atom": "Si75", "bonds_angstrom": {"Si72": 2.377, "Ge67": 2.394, "Si83": 2.404}, "bond_angles_degrees": [95.5, 102.8, 104.7], "iao_charge": -0.11, "iao_charge_in_the_clean_stack": 0.02}, {"atom": "Si96", "bonds_angstrom": {"O196": 1.675, "Si104": 2.338, "Ge103": 2.406, "Ge91": 2.617}, "bond_angles_degrees": [97.5, 98.5, 99.8, 101.8, 117.2, 135.7], "iao_charge": 0.55, "iao_charge_in_the_clean_stack": -0.08}, {"atom": "Ge91", "bonds_angstrom": {"Si102": 2.388, "Si99": 2.408, "Si81": 2.482, "Si96": 2.617}, "bond_angles_degrees": [92.1, 95.0, 95.1, 107.6, 113.2, 152.1], "iao_charge": -0.21, "iao_charge_in_the_clean_stack": -0.21}, {"atom": "Si87", "bonds_angstrom": {"Si78": 2.342, "Si79": 2.35, "Si104": 2.363, "Ge93": 2.424}, "bond_angles_degrees": [92.2, 96.9, 107.4, 108.0, 116.9, 135.7], "iao_charge": -0.06, "iao_charge_in_the_clean_stack": 0.02}, {"atom": "Si104", "bonds_angstrom": {"O144": 1.698, "Si89": 2.33, "Si96": 2.338, "Si87": 2.363}, "bond_angles_degrees": [98.3, 101.3, 107.1, 109.7, 116.2, 121.4], "iao_charge": 0.49, "iao_charge_in_the_clean_stack": 1.03}, {"atom": "O196", "bonds_angstrom": {"Si131": 1.62, "Si96": 1.675}, "bond_angles_degrees": [126.1], "iao_charge": -0.91, "iao_charge_in_the_clean_stack": -0.91}], "distances_across_the_defect_angstrom": {"Si96–Ge91": 2.62, "Si80–Si75": 3.02, "Si80–Ge91": 3.74, "Si75–Ge91": 3.86, "Si75–Si96": 3.98, "Si80–Si96": 4.1}, "new_bonds_angstrom": {"Si87–Si104": 2.36, "Ge91–Si96": 2.62, "Si96–O196": 1.68}, "broken_bonds_angstrom": {"Si87–Si96": 4.1, "Si104–O196": 3.05}, "largest_move_of_a_host_atom_angstrom": {"within 5 Å": 1.6, "beyond": 1.03}, "hirshfeld_spins": {"Si80": 0.22, "Si75": 0.2, "Si85": 0.07, "Si83": 0.07}, "hyperfine_couplings_MHz": [{"atom": "Si80", "isotope": "Si-29", "isotropic": -479.8, "principal_values": [-520.4, -462.9, -456.1]}, {"atom": "Si75", "isotope": "Si-29", "isotropic": -475.5, "principal_values": [-512.3, -460.1, -454.2]}, {"atom": "Si85", "isotope": "Si-29", "isotropic": -113.4, "principal_values": [-125.9, -109.9, -104.5]}, {"atom": "Si83", "isotope": "Si-29", "isotropic": -93.6, "principal_values": [-105.3, -90.5, -85.0]}], "localised_orbitals": [{"spin": "up", "filling": 1.0, "share_on_the_near_atoms": 0.62, "largest_shares": {"Si80": 0.18, "Si75": 0.18, "Si85": 0.07, "Si83": 0.07}}, {"eV": 1.08, "spin": "down", "filling": 0.0, "share_on_the_near_atoms": 0.6, "largest_shares": {"Si80": 0.18, "Si75": 0.16, "Si85": 0.07, "Si83": 0.07}}], "included_correction_for_periodic_images_eV": 0.03}], "passivated_in_HSE06": [{"charge": "0", "net_spin_moment_mu_B": 0, "atoms": [{"atom": "H209", "bonds_angstrom": {"Si80": 1.474}, "iao_charge": -0.09}, {"atom": "H210", "bonds_angstrom": {"Si75": 1.477}, "iao_charge": -0.09}, {"atom": "H211", "bonds_angstrom": {"Si96": 1.471}, "iao_charge": -0.09}, {"atom": "H212", "bonds_angstrom": {"Ge91": 1.513}, "iao_charge": -0.06}, {"atom": "Si80", "bonds_angstrom": {"H209": 1.474, "Si85": 2.327, "Si70": 2.328, "Ge71": 2.384}, "bond_angles_degrees": [104.0, 104.2, 108.4, 112.0, 112.5, 114.8], "iao_charge": 0.13, "iao_charge_in_the_clean_stack": 0.03}, {"atom": "Si75", "bonds_angstrom": {"H210": 1.477, "Si83": 2.296, "Si72": 2.327, "Ge67": 2.353}, "bond_angles_degrees": [102.1, 108.1, 108.8, 108.9, 113.4, 114.6], "iao_charge": 0.12, "iao_charge_in_the_clean_stack": 0.02}, {"atom": "Si96", "bonds_angstrom": {"H211": 1.471, "Si104": 2.285, "Si87": 2.327, "Ge103": 2.356}, "bond_angles_degrees": [105.0, 106.2, 108.0, 110.1, 111.4, 116.0], "iao_charge": 0.04, "iao_charge_in_the_clean_stack": -0.08}, {"atom": "Ge91", "bonds_angstrom": {"H212": 1.513, "Si102": 2.343, "Si99": 2.347, "Si81": 2.354}, "bond_angles_degrees": [100.1, 104.7, 106.7, 111.5, 114.8, 119.3], "iao_charge": -0.1, "iao_charge_in_the_clean_stack": -0.21}], "distances_across_the_defect_angstrom": {"Si80–Si75": 4.03, "Si80–Ge91": 4.22, "Si80–Si96": 4.25, "Si75–Ge91": 4.29, "Si75–Si96": 4.29, "Si96–Ge91": 4.38}, "new_bonds_angstrom": {"Si75–H210": 1.48, "Si80–H209": 1.47, "Ge91–H212": 1.51, "Si96–H211": 1.47}, "largest_move_of_a_host_atom_angstrom": {"within 5 Å": 0.27, "beyond": 0.16}, "included_correction_for_periodic_images_eV": 0.0, "near_atoms_angstrom": {"H209": [-0.45, -0.69], "H212": [0.61, -0.49, 0.85], "H210": [0.61, 0.63], "H211": [-0.78, 0.53, 0.7], "Si80": [-1.38, -1.47, -1.59], "Ge91": [1.57, -1.5, 1.43], "Si96": [-1.57, 1.55, 1.4], "Si75": [1.41, 1.44, -1.68], "Si85": [-2.66, -2.66, -0.06], "Si83": [2.71, 2.68, -0.25], "Si81": [2.8, -2.72, -0.17], "Ge71": [-2.67, 0.06, -2.88], "Si104": [3.0, 2.56], "Si87": [-2.81, 2.79, -0.13], "Si72": [-0.04, 2.74, -2.96], "Si70": [0.01, -2.77, -2.93], "Ge67": [2.81, 0.01, -2.93], "Si99": [3.12, -0.23, 2.64], "Si102": [0.44, -3.25, 2.5], "Ge103": [-2.81, 0.41, 3.04], "Ge95": [-3.85, -1.04, 1.28], "Si89": [1.26, 3.95, 1.02], "O196": [2.2, 3.85], "O190": [2.37, 0.44, 3.92], "O191": [-0.06, -0.33, 4.64]}}], "hydrogen's_vibrations_in_r²SCAN": {"charge": "0", "stretches_with_only_that_bond's_atoms_moving_per_cm": [{"bond": "Si96–H211", "length_angstrom": 1.47, "with_H": {"harmonic": 2292, "anharmonic_fundamental": 2220}, "with_D": {"harmonic": 1649, "anharmonic_fundamental": 1612}}, {"bond": "Ge91–H212", "length_angstrom": 1.511, "with_H": {"harmonic": 2208, "anharmonic_fundamental": 2136}, "with_D": {"harmonic": 1572, "anharmonic_fundamental": 1536}}], "harmonic_modes_of_its_H_with_all_other_atoms_held_per_cm": [489, 500, 502, 572, 584, 598, 623, 664, 2191, 2218, 2232, 2264], "their_zero_point_energy_eV": {"H": 0.833, "D": 0.589}}, "higher_forms_with_the_passivant": {"charge 0": {"r²SCAN": [{"eV_higher": 1.06, "net_spin_moment_mu_B": 0, "new_bonds_angstrom": {"Si75–H210": 1.48, "Si80–H209": 1.48, "Si87–H211": 1.48, "Ge91–Si96": 2.56, "Si96–H212": 1.47}, "broken_bonds_angstrom": {"Si87–Si96": 3.84}}]}}, "charges_tried_and_not_held_with_the_passivant": {"r²SCAN": {"−2": "an electron lay in the stack's own empty states, wholly or in part"}}, "run_times": ["r²SCAN relaxation in our DFT code, 92 runs (207 to 209 atoms): 37 to 902 s each on 16 vCPUs (AMD EPYC, AMD EPYC 9755, AMD EPYC 9R45, Intel Xeon, Intel Xeon 6975P-C, Intel Xeon Platinum 8488C).", "search of the defect's forms with the learned potential PET-MAD, 6 runs (207 to 211 atoms): 221 to 255 s each on 16 vCPUs (AMD EPYC, Intel Xeon).", "r²SCAN single point with a search for lower states in our DFT code, 11 runs (207 to 209 atoms): 89 to 682 s each on 16 vCPUs (AMD EPYC, AMD EPYC 9R45, Intel Xeon, Intel Xeon 6975P-C).", "r²SCAN rough single points on the proposed forms in our DFT code, 13 runs (207 to 211 atoms): 34 to 177 s each on 16 vCPUs (AMD EPYC, AMD EPYC 9755, Intel Xeon, Intel Xeon 6975P-C).", "relaxations with a learned potential, and not DFT, 18 runs (207 to 211 atoms): 5 to 13 s each on one shared H100.", "HSE06 relaxation in our DFT code, 21 runs (207 to 209 atoms): 214 to 1,357 s each on 16 vCPUs (AMD EPYC, AMD EPYC 9755, AMD EPYC 9R45, Intel Xeon, Intel Xeon 6975P-C).", "HSE06 single point with a search for lower states in our DFT code, 2 runs (208 to 211 atoms): 30 to 34 s each on one H100.", "HSE06 single point with a search for lower states in our DFT code, 8 runs (207 to 209 atoms): 425 to 1,024 s each on 32 vCPUs (AMD EPYC, AMD EPYC 9755, Intel Xeon).", "r²SCAN relaxation in our DFT code, 12 runs (211 atoms): 11 to 20 s each on one H100.", "r²SCAN single point with a search for lower states in our DFT code (211 atoms): 12 s on one H100.", "HSE06 relaxation in our DFT code (211 atoms): 14 s on one H100.", "HISS single point with a search for lower states in our DFT code, 5 runs (207 atoms): 470 to 885 s each on 32 vCPUs (AMD EPYC, AMD EPYC 9755, Intel Xeon).", "HISS single point with a search for lower states in our DFT code (208 atoms): 58 s on one H200.", "TASK single point with a search for lower states in our DFT code, 6 runs (207 to 208 atoms): 91 to 512 s each on 16 vCPUs (AMD EPYC, Intel Xeon).", "HISS single point with a search for lower states in our DFT code (211 atoms): 47 s on one H100.", "r²SCAN displacements of hydrogen in our DFT code (211 atoms): 1,126 s on 16 vCPUs (Intel Xeon 6975P-C)."]}